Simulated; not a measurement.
{"formula": "HfNi5Sb", "space_group": "P4/mmm", "property": "optical response and colour of a metal", "method": {"name": "r²SCAN", "program": "dft", "known_error": "In our tests on 21 metals, its reflectance near 633 nm missed the measured one by 4 percentage points in the median, but by 19 to 28 in copper, TiN and AuAl₂, and in an earlier test by 38 in VN."}, "notes": ["The spectrum is that of independent particles, without local fields or spin–orbit coupling. The free electrons' damping isn't calculated, but taken as 0.1 eV. The transitions between bands are smeared by 0.1 eV, and their lifetimes, which would smooth peaks and dips, are left out.", "A reflectance is a flat surface's at normal incidence, and the colour is that of its mirror reflection in daylight. They and ε are means over polarisations. The film is free-standing and has that mean ε, and the sunlight is AM1.5G. The sphere is far smaller than the wavelength, and a value for a range is a mean over photon energy.", "The lowest plasmon is taken as the first energy at which ε₁ rises through zero with an ε₂ under 2, or under 5 if that zero is sharp. The strongest peak of energy loss can lie far higher. Over 8 eV ε₁ often grazes zero, so the plasmon can be many eV wide, and another zero could have counted. Its energy hasn't been tested against measurement."], "values": {"unscreened_plasma_energy_of_free_electrons_eV": 2.35, "least_unscreened_plasma_energy_over_polarisations_eV": 2.11, "polarisation_of_plasmon_and_onset": "across c", "lowest_plasmon_eV": 16.09, "interband_onset_eV": null, "reflectance_percent": {"450 nm": 60, "550 nm": 65, "633 nm": 67, "650 nm": 66}, "permittivity_at_633_nm": {"ε1": -8.9, "ε2": 40}, "interband_ε2": {"0.5 eV": 40, "0.75 eV": 64, "1 eV": 42, "1.25 eV": 34, "1.5 eV": 40, "2 eV": 37, "3 eV": 13, "5 eV": 9.2}, "plasmonic_quality_−ε1/ε2_at_633_nm": 0.22, "colour_CIELAB": {"L*": 84, "a*": 0, "b*": 5, "C*": 5}, "sunlight_absorbed_by_an_opaque_piece_percent": 38, "daylight_through_a_10_nm_film_percent": 15, "width_of_hyperbolic_range_eV": 0.0, "absorption_of_a_small_sphere_in_water_um2_per_um3": {"400 to 700 nm": 13, "700 to 1350 nm": 3.1}, "mean_interband_ε2_from_800_to_2500_nm": 44}, "structure": {"cell": {"a": 3.688, "c": 7.215}, "sites": [["Hf", "1a", 0, 0, 0], ["Ni", "1c", 0.5, 0.5, 0], ["Ni", "4i", 0, 0.5, 0.2556], ["Sb", "1d", 0.5, 0.5, 0.5]], "relaxed_in": "r²SCAN", "starting_structure": "a guess, made by putting other elements into a known structure and scaling its cell"}, "ground_state": {"method": "r²SCAN", "program": "dft", "energy_above_hull_meV_per_atom": 112, "magnetic_order": "none"}, "notes_on_the_results": {"notes": ["The free electrons' plasma energy is 2.35 eV (2.5 across c and 2.1 along c). The plasmon is given for light polarised across c, where the crystal conducts best. That polarisation's ε₁ first rises through zero at 0.28 eV, but with an ε₂ of 53 that is too damped to count as a plasmon. The lowest zero that is sharp, or has little loss, is the plasmon at 16.09 eV.", "Up to 8 eV, the mean ε₂ of the transitions between bands has local peaks of 65 at 0.8 eV and 46 at 1.8 eV. For light polarised across c, the ε₂ of the transitions between bands is already over 1 at 0.3 eV, the lowest energy that is looked at, so no onset is given. A clear window, in which it stays under 1 just above the plasmon, is looked for only where the plasmon lies under 5 eV.", "At 633 nm, by axis, ε is −3.6 + 31i across c and −20 + 59i along c. Depending on the polarisation, it reflects 63% across c and 75% along c, a contrast of 12 points.", "The absorption of a small sphere of it in water has no strong, clear peak between 0.5 and 5 eV, but rises to 56 μm² per μm³ by 5 eV. The sphere's plasmon needs ε₁ near −3.5 and a small ε₂."]}, "run_times": {"this_property": ["r²SCAN single point with independent-particle optics (7 atoms, 576 k-points, 128 bands, k·p interpolation between the k-points): 63 s on 4 vCPUs (AMD EPYC)."]}}